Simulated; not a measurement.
{"formula": "Ca4Mg4Fe3H22", "space_group": "P-43m", "property": "Pockels effect", "method": {"name": "r²SCAN perturbation theory for χ⁽²⁾, the Raman tensors, the Born charges and the vibrations at Γ, in a clamped cell at 0 K and at low optical frequency", "program": "The DFT code, with our own scripts for combining those by Veithen, Gonze and Ghosez's formula", "known_error": "In our tests on ten bulk crystals with gaps over 1.5 eV in r²SCAN, a main entry was typically 16% from the measured one and 0.6 to 1.3 times it, but three or four times off against films of AlN and GaN, and other entries were rougher."}, "notes": ["r is in Voigt's notation, with x, y and z along a, b and c. Symmetry gives the entries that aren't listed, and all change sign in the inverted crystal.", "Each largest value is over all polarisations of the light and directions of the field. The field's sense, which isn't given, is the one that makes r positive, and its parts' signs follow that.", "A field E changes the refractive index n by −n³rE/2.", "A direction in square brackets is a lattice vector's.", "The remaining notes are on the crystal's structure and ground state.", "The gap in r²SCAN is typically 20 to 30% too narrow, by our tests."], "structure": {"cell": {"a": 6.635}, "sites": [["Ca", "4e", 0.2075, 0.2075, 0.2075], ["Mg", "4e", 0.711, 0.711, 0.711], ["Fe", "3c", 0, 0.5, 0.5], ["H", "4e", 0.8712, 0.8712, 0.8712], ["H", "6g", 0.2363, 0.5, 0.5], ["H", "12h", 0.263, 0.5, 0]], "relaxed_in": "r²SCAN", "starting_structure": "a calculated one from the Materials Project"}, "values": {"largest_r_pm_per_V": 2.27, "largest_n3r_pm_per_V": 20.6, "largest_n3r_over_the_permittivity_along_the_field_pm_per_V": 1.43, "of_the_largest_r": {"light_polarised": "along [111]", "field": "along [111]", "electrons_part_pm_per_V": 0.91, "ions_part_pm_per_V": 1.36, "clamped_permittivity_along_the_field": 14.5, "vibrations_that_give_most": [{"frequency_cm-1": 187, "part_pm_per_V": 1.1, "kinetic_energy": "47% on Ca and 39% on Fe"}, {"frequency_cm-1": 154, "part_pm_per_V": 0.44, "kinetic_energy": "67% on Ca, 19% on Mg and 12% on Fe"}, {"frequency_cm-1": 210, "part_pm_per_V": -0.25, "kinetic_energy": "54% on Mg, 26% on Ca and 18% on Fe"}]}, "r_pm_per_V": {"r41": 1.97}, "electrons_parts_pm_per_V": {"r41": 0.79}, "ions_parts_pm_per_V": {"r41": 1.18}, "refractive_index": 2.086}, "ground_state": {"method": "r²SCAN", "program": "dft", "energy_above_hull_meV_per_atom": 0, "magnetic_order": "none"}, "notes_on_the_results": {"notes": ["The electrons' response keeps r²SCAN's own gap, which is about 2.0 eV on its k-mesh, though a mesh can miss the band edges. The cell is clamped, as above its acoustic resonances, so the part that a piezoelectric strain adds is left out.", "The product n³r is largest for about the same light and field as r.", "The ratio of n³r to the clamped permittivity along the field is largest for about the same light and field as r."]}, "run_times": {"this_property": ["r²SCAN DFPT Raman tensors and χ⁽²⁾ with their ground state (33 atoms, 4×4×4 k-mesh, further k-points of its own for the field's response): 42 s on 16 vCPUs (AMD EPYC).", "r²SCAN DFPT Γ-point phonons, permittivity and Born charges with their ground state (33 atoms, 54 k-points, further k-points of its own for the field's response): 90 s on 16 vCPUs (AMD EPYC).", "Together these used 35 vCPU-minutes."]}}